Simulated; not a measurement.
{"formula": "Be2Ge2As3P", "space_group": "C2", "property": "point defect", "of": {"defect": "Sb on Ge's site"}, "method": {"name": "DD-RSH-CAM supercell at one k-point, with the atoms held where r²SCAN left them after a search in PBEsol, and corrected for its size", "program": "VASP 6.6.1, with our DFT code for the band gap and the permittivities, and pydefect 0.10.1 for the correction", "known_error": "Seventeen donors' levels were 0.19 eV from measured ones on average, but the six deeper than 0.1 eV were 0.4 off and the worst 1.7."}, "notes": ["Charges from +1 to −1 were calculated, in a supercell of 48 atoms whose images lie 10.0 Å apart. There, at one mean-value k-point, away from Γ, VASP relaxed eight defect structures with PBEsol, and then, with r²SCAN, the best at each charge that the defect held. A relaxation stops, often at its first step in the second functional, once it is predicted to gain under 4 meV more in the first or 8 meV in the second, and that gain is counted. One that runs out of steps may have up to 50 meV left. The size correction (after Kumagai and Oba) uses a static permittivity of 11.7 to 12.0 by axis.", "Only the nearest neighbours are listed, so longer bonds may be left out.", "A shallow level's depth isn't the hybrid's own, since the model takes its mass and permittivity from the study in r²SCAN."], "caution": "Some of these results are doubtful; see the notes after them.", "structure": {"cell": {"a": 11.984, "b": 5.35, "c": 5.342, "beta": 116.46}, "sites": [["Be", "4c", 0.1216, 0, 0.8631], ["Ge", "4c", 0.1235, 0.4864, 0.379], ["As", "2a", 0, 0.7696, 0], ["As", "4c", 0.2501, 0.2428, 0.2199], ["P", "2b", 0, 0.2189, 0.5]], "relaxed_in": "r²SCAN", "starting_structure": "a calculated one from the Open Quantum Materials Database"}, "values": {"host_band_gap_eV": 1.34, "stable_charges": [1, 0], "transition_levels": [{"charges": "+1/0", "above_valence_band_eV": 1.3, "below_conduction_band_eV": 0.04, "kind": "shallow donor"}]}, "ground_state": {"method": "r²SCAN", "program": "our DFT code", "energy_above_hull_meV_per_atom": 3, "magnetic_order": "none"}, "notes_on_the_results": {"notes": ["VASP then ran DD-RSH-CAM on three of the defect's structures and on the perfect cell, with the atoms held. Those are the states that were stable in r²SCAN or might become so, and the hybrid hasn't tested any other charge. The valence-band top is the perfect cell's highest level, moved by r²SCAN's step from its k-point to the true top, and the gap of 1.3 eV is DD-RSH-CAM's by our DFT code. DD-RSH-CAM's share of exact exchange falls from 100% at short range to 9% at long range, which is the inverse of the crystal's electronic permittivity, and is half way between at 0.4 Å.", "As the Fermi level rises through the gap, the defect's charge goes from +1 to 0. (+1/0) is shallow: no deeper state of its electron was found, and a hydrogen-like model with a calculated band mass of 0.36 free-electron masses binds it by roughly 0.035 eV. No negative state was found to be stable in the gap (though the crossing (+1/−1) lies only 0.12 eV inside the conduction band).", "Counting from the valence-band top, the study from r²SCAN's energies, in HSE06's gap of 1.3 eV, has (+1/0) at 1.14 eV. That puts (+1/0) 0.19 eV below HSE06's conduction-band bottom.", "At a charge of +1, it has 1 P at 2.50 Å and 3 As at 2.58 Å, where Ge had 1 P at 2.35 Å and 3 As at 2.43 Å.", "At a charge of −1 the extra electrons spread widely from each of the search's usual starting structures that settled in PBEsol, whose conduction band lies too low. So three distorted starting structures were relaxed again at a k-point where that band lies 0.33 eV higher. The lowest structure that kept those electrons localised gave no such state back at the usual k-point, with its atoms held. A DX centre isn't ruled out.", "The remaining notes are on the crystal's structure and ground state.", "At its size, the gap in r²SCAN is typically 20 to 40% too narrow, by our tests, and can be under half the real one."]}, "run_times": {"this_property": ["Our DFT code, r²SCAN DFPT permittivity and Born charges with their ground state (8 atoms, 128 k-points, 432-point k-mesh for the density and further k-points of its own for the field's response): 83 s on 16 vCPUs (AMD EPYC).", "Our DFT code, RPA@r²SCAN dielectric matrix at one q-point with its ground state (8 atoms, 4 k-points, 640 empty bands, 150 eV screening cutoff): 9 s on 16 vCPUs (AMD EPYC).", "Our DFT code, DD-RSH-CAM single point (8 atoms, 5×5×5 k-mesh): 82 s on 16 vCPUs (AMD EPYC).", "Our DFT code, DD-RSH-CAM's screened stand-in single point with band energies (8 atoms, 5×5×5 k-mesh, bands at 3 k-points): 2.3 min on 16 vCPUs (AMD EPYC).", "Our DFT code, r²SCAN single point (8 atoms, 60 k-points): 11 s on 4 vCPUs (AMD EPYC).", "Our DFT code, HSE06 single point with band energies (8 atoms, 5×5×5 k-mesh, bands at 3 k-points): 99 s on 16 vCPUs (AMD EPYC).", "Our DFT code, r²SCAN single point with band energies (8 atoms, 135 k-points, bands at 4 k-points): 16 s on 4 vCPUs (AMD EPYC).", "Our DFT code, r²SCAN DFPT Γ-point phonons, permittivity and Born charges with their ground state (8 atoms, 128 k-points, 432-point k-mesh for the density and further k-points of its own for the field's response): 1.8 min on 16 vCPUs (AMD EPYC).", "pydefect, finite-size charge corrections, 10 runs: 2 to 3 s each on 4 vCPUs (AMD EPYC), summing to 26 s.", "Its runs, timed or not, include those on the perfect crystal, and the semilocal search for the defect's structures."]}}